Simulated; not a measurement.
{"material": "amorphous Al₇₁Si₂₉ oxide", "family": "silicate glasses and oxynitrides", "design": {"base": "Al", "second": "Si", "second_percent": 29, "third": null, "third_percent": 0, "fourth": null, "fourth_percent": 0, "nitrogen": 0}, "nominal_atomic_percent": {"Al": 26.84, "O": 62.19, "Si": 10.96}, "method": "One cell of this glass, which learned potentials quenched from the melt and DFT then relaxed. One cell's values scatter about the glass's. Springs kept the hot anions from pairing. So fast a quench leaves more disorder than a real glass has, and the composition may really crystallise or unmix. VASP then calculated the cells in r²SCAN+rVV10 at one k-point, without spin. A cell counts as relaxed if no force is over 0.15 eV/Å. A learned potential proposes how the ions follow a strain or a field, and directions in which it slides are pinned. That can leave one cell's modulus a fifth too high. The moduli are Voigt's averages, an upper bound. Neighbours are counted within 1.32 times the cation's usual distance to its three nearest anions, and their means are over the cations. The mean bond length averages each kind of bond's median. The formation energy is from the elements' crystals and molecules, whose runs had their own cutoff and k-meshes, with no correction. The electrons' responses are plain r²SCAN's. The spectrum is of independent electrons on a finer mesh, with the empty bands raised by HSE06's shift. Tauc's line is fitted where α is 30,000 to 200,000 per cm, and no gap is given where it ends well below the cells' lowest transitions. The index is at 633 nm, from ε∞ in a finite field, with that spectrum's dispersion.", "check_against_measurements": {"summary": "Against measurements on dense films and bulk glasses of oxides and oxynitrides, this method's mean error, and its root-mean-square error in a change, were: density 1% low and 5% (45 cases); Young's modulus 18% low and 21% (29 cases); index 1% high and 3% (34 cases); dielectric constant κ 3% low and 37% (76 cases); Tauc gap 13% low and 23% (31 cases, and 1 with no value). Over amorphous materials of all sorts, they were 1% high and 2% for 50 bond lengths, and 1% high and 13% for 53 coordination numbers. No formation energy or thermal conductivity was compared.", "properties": {"density": {"bar": "met", "least_change_taken_as_resolved": "12%"}, "Young's modulus": {"bar": "missed, with an error in a change of 21% (23% among films), against a bar of 11% and 64% for predicting no change", "least_change_taken_as_resolved": "26%"}, "refractive index": {"bar": "missed, with an error in a change of 4.1% among films, against a bar of 3.5% and 19% for predicting no change", "least_change_taken_as_resolved": "7%"}, "dielectric constant κ": {"bar": "missed, with an error in a change of 37% (45% among films), against a bar of 15% and 90% for predicting no change", "least_change_taken_as_resolved": "45%"}, "Tauc gap": {"bar": "missed, with an error in a change of 23%, against a bar of 9% and 39% for predicting no change", "least_change_taken_as_resolved": "26%"}, "mean bond length": {"bar": "missed, with an error in a change of 2.7% among films, against a bar of 2% and 22% for predicting no change", "least_change_taken_as_resolved": "4%"}, "mean coordination number": {"bar": "missed, with an error in a change of 13% (15% among films), against a bar of 10% and 69% for predicting no change", "least_change_taken_as_resolved": "17%"}}}, "atoms_in_the_cell": {"Al": 26, "O": 61, "Si": 11}, "density_g_per_cm3": 2.934, "mean_coordination": 4.541, "mean_bond_length_angstrom": 1.765, "formation_energy_ev_per_atom": -3.106, "static_dielectric_constant": 8.753, "refractive_index": 1.623, "tauc_gap_ev": 5.96, "electronic_dielectric_constant": 2.6, "hse06_gap_between_levels_at_gamma_ev": 5.605, "failures": ["It gave no elastic constants. They came out unstable, which this method's noise can cause."], "structure_from_the_learned_potential": {"cubic_cell_side_angstrom": 10.44, "positions_angstrom": {"Al": [[2.569, 4.788, 6.072], [6.015, 9.123, 5.669], [4.84, 4.148, 2.664], [0.534, 10.059, 6.972], [6.592, 4.169, 10.368], [9.814, 8.806, 2.12], [0.622, 1.178, 2.608], [4.857, 5.386, 7.945], [4.65, 9.253, 3.294], [5.23, 1.559, 1.711], [1.044, 6.252, 3.557], [3.812, 2.343, 7.265], [3.924, 8.677, 8.133], [8.363, 9.042, 10.155], [8.786, 2.281, 9.491], [3.142, 10.069, 5.986], [3.301, 0.688, 9.363], [8.265, 2.659, 4.936], [6.693, 1.424, 7.841], [3.023, 1.825, 4.054], [10.345, 4.784, 6.321], [8.015, 2.531, 1.976], [0.916, 2.797, 8.431], [1.534, 8.922, 3.912], [4.039, 6.319, 10.322], [7.505, 6.331, 6.159]], "O": [[6.947, 1.077, 2.229], [1.227, 4.256, 7.348], [8.372, 9.333, 2.934], [4.535, 2.334, 3.227], [6.501, 5.342, 7.227], [3.492, 6.362, 6.066], [5.015, 7.758, 4.216], [9.573, 1.904, 2.377], [0.032, 1.679, 9.58], [4.441, 9.606, 9.59], [4.217, 7.003, 8.572], [7.696, 5.953, 4.539], [7.92, 0.878, 8.953], [4.665, 7.609, 0.903], [9.094, 7.692, 0.769], [1.112, 5.203, 2.216], [0.248, 9.641, 8.614], [4.503, 8.99, 6.472], [9.698, 10.005, 0.499], [2.566, 2.136, 8.496], [2.549, 7.319, 3.75], [6.783, 9.216, 0.35], [1.127, 1.235, 4.338], [4.029, 5.087, 4.01], [8.75, 5.562, 2.17], [3.889, 1.804, 0.399], [7.406, 2.876, 6.466], [7.305, 8.046, 6.202], [1.526, 9.33, 5.676], [6.853, 10.303, 6.828], [6.107, 5.378, 2.473], [7.566, 5.672, 10.222], [5.99, 3.156, 1.326], [3.589, 1.343, 5.774], [6.089, 9.974, 4.12], [3.956, 4.092, 7.072], [5.032, 4.963, 9.698], [0.974, 5.601, 5.209], [8.153, 1.016, 4.572], [2.324, 6.19, 0.008], [9.93, 3.273, 5.33], [1.938, 0.156, 10.431], [9.401, 9.664, 6.351], [7.726, 3.569, 3.5], [10.23, 5.464, 10.396], [0.151, 7.731, 3.366], [8.805, 5.358, 6.88], [8.255, 3.2, 0.409], [3.226, 9.991, 4.012], [2.746, 10.0, 7.81], [0.805, 9.875, 2.567], [1.599, 3.596, 0.07], [8.187, 8.494, 8.534], [6.878, 3.331, 8.755], [0.666, 1.517, 6.872], [4.986, 1.432, 8.151], [2.164, 3.245, 5.126], [4.787, 10.084, 1.732], [2.126, 2.108, 2.297], [3.572, 4.227, 1.473], [9.299, 3.415, 8.196]], "Si": [[8.114, 9.253, 7.153], [1.25, 5.179, 0.615], [7.809, 4.074, 7.6], [0.441, 0.092, 9.911], [3.864, 6.614, 4.5], [7.526, 5.221, 3.155], [2.799, 2.91, 1.003], [5.231, 9.049, 0.483], [8.87, 6.058, 0.614], [0.834, 2.32, 5.472], [7.52, 0.107, 3.433]]}}, "structure_relaxed_by_dft": {"cubic_cell_side_angstrom": 10.398, "positions_angstrom": {"Al": [[2.608, 4.752, 5.961], [5.997, 9.109, 5.647], [4.792, 4.142, 2.708], [0.624, 9.975, 7.003], [6.537, 4.136, 10.298], [9.756, 8.769, 2.088], [0.616, 1.178, 2.597], [4.817, 5.381, 7.886], [4.626, 9.218, 3.262], [5.221, 1.576, 1.71], [1.034, 6.226, 3.517], [3.807, 2.328, 7.229], [3.867, 8.637, 8.091], [8.328, 9.057, 10.073], [8.77, 2.235, 9.482], [3.129, 10.014, 5.929], [3.33, 0.717, 9.329], [8.241, 2.641, 4.92], [6.662, 1.418, 7.846], [3.013, 1.781, 4.037], [10.33, 4.782, 6.291], [7.981, 2.553, 1.97], [0.918, 2.785, 8.398], [1.508, 8.887, 3.875], [4.006, 6.279, 10.282], [7.516, 6.32, 6.171]], "O": [[6.927, 1.089, 2.203], [1.25, 4.217, 7.293], [8.31, 9.27, 2.909], [4.515, 2.333, 3.225], [6.485, 5.323, 7.206], [3.484, 6.371, 6.082], [4.999, 7.733, 4.207], [9.541, 1.928, 2.355], [0.052, 1.647, 9.544], [4.398, 9.563, 9.536], [4.198, 6.982, 8.55], [7.802, 5.906, 4.567], [7.878, 0.83, 8.974], [4.625, 7.575, 0.914], [9.035, 7.677, 0.73], [1.075, 5.175, 2.181], [0.249, 9.533, 8.635], [4.493, 8.972, 6.458], [9.655, 9.982, 0.523], [2.57, 2.131, 8.463], [2.539, 7.301, 3.714], [6.748, 9.179, 0.325], [1.108, 1.206, 4.322], [3.913, 5.044, 4.068], [8.657, 5.542, 2.126], [3.902, 1.833, 0.397], [7.381, 2.86, 6.438], [7.303, 8.036, 6.136], [1.528, 9.247, 5.634], [6.847, 10.288, 6.797], [6.027, 5.398, 2.63], [7.487, 5.648, 10.142], [5.974, 3.199, 1.355], [3.588, 1.321, 5.754], [6.051, 9.956, 4.096], [3.974, 4.062, 6.997], [4.982, 4.919, 9.636], [1.0, 5.574, 5.161], [8.147, 0.999, 4.546], [2.286, 6.184, 10.374], [9.892, 3.26, 5.322], [1.971, 0.162, 0.002], [9.424, 9.642, 6.358], [7.692, 3.553, 3.498], [10.149, 5.447, 10.317], [0.134, 7.694, 3.333], [8.802, 5.341, 6.912], [8.212, 3.197, 0.394], [3.21, 9.979, 3.973], [2.666, 9.942, 7.746], [0.793, 9.836, 2.536], [1.59, 3.591, 0.044], [8.14, 8.429, 8.477], [6.833, 3.269, 8.709], [0.68, 1.491, 6.865], [4.945, 1.388, 8.147], [2.161, 3.201, 5.08], [4.771, 10.06, 1.711], [2.116, 2.099, 2.279], [3.55, 4.247, 1.484], [9.27, 3.368, 8.187]], "Si": [[8.109, 9.225, 7.108], [1.21, 5.169, 0.578], [7.792, 4.046, 7.584], [0.466, 0.07, 9.901], [3.836, 6.61, 4.504], [7.497, 5.208, 3.186], [2.787, 2.921, 0.998], [5.199, 9.011, 0.468], [8.79, 6.051, 0.576], [0.831, 2.292, 5.463], [7.487, 0.107, 3.408]]}}, "run_times": ["melt and quench on the learned potential PET-MAD-S 1.6, 2 runs (98 atoms): 3,080 to 6,019 s each on 4 vCPUs (AMD EPYC, Intel Xeon).", "r²SCAN+rVV10 relaxation in VASP, 6 runs (98 to 103 atoms): 172 to 508 s each on 16 vCPUs (AMD EPYC, Intel Xeon).", "r²SCAN response to a field in VASP, 4 runs (98 to 103 atoms): 371 to 885 s each on 16 vCPUs (AMD EPYC, Intel Xeon).", "r²SCAN+rVV10 force constants in VASP, 4 runs (98 to 103 atoms): 312 to 561 s each on 16 vCPUs (AMD EPYC, Intel Xeon).", "r²SCAN+rVV10 elastic constants in VASP, 5 runs (98 to 103 atoms): 598 to 781 s each on 16 vCPUs (AMD EPYC, Intel Xeon).", "HSE06 levels in VASP, 4 runs (98 to 103 atoms): 103 to 508 s each on 16 vCPUs (AMD EPYC, Intel Xeon).", "r²SCAN optical spectrum in VASP, 4 runs (98 to 103 atoms): 369 to 544 s each on 16 vCPUs (AMD EPYC, Intel Xeon).", "melt and quench on the learned potential PET-MAD-S 1.6 (with VASP's single points, to correct its pressure), 4 runs (98 to 103 atoms): 3,840 to 7,487 s each on 4 vCPUs (AMD EPYC, Intel Xeon).", "r²SCAN+rVV10 elastic constants in VASP, with no result: 821 s on 16 vCPUs (AMD EPYC)."]}